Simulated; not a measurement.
{"formula": "YTi2O5", "space_group": "Pmmn", "property": "magnetic moments under pressure", "method": {"name": "r²SCAN+U (U = 1.4 eV on Ti), from cells of slightly less and more volume with the shape and atoms relaxed, at 0 K", "program": "dft", "known_error": "In our tests of r²SCAN on three strongly magnetic metals, the net moment's fall with pressure was within 12% of the measured one in two of them, but three times too small in YFe₂, and in 29 crystals whose d ln m/d ln V was 1 or more, another meta-GGA found no magnetic order in half, and typically differed by a factor of two in the rest."}, "notes": ["The remaining notes are on the crystal's structure and ground state.", "r²SCAN+U can choose the wrong magnetic order, or give one to a crystal that really has none.", "A U can give moments to a compound with one d electron that really has none, as it does the metal SrVO₃, and VO₂, whose ions really pair."], "caution": "Some of these results are doubtful; see the notes after them.", "structure": {"origin_choice": 2, "cell": {"a": 3.516, "b": 11.726, "c": 4.937}, "sites": [["Y", "2a", 0.25, 0.25, 0.1562], ["Ti", "4e", 0.25, 0.5944, 0.3861], ["O", "2b", 0.25, 0.75, 0.5377], ["O", "4e", 0.25, 0.0794, 0.4361], ["O", "4e", 0.25, 0.6353, 0.0393]], "relaxed_in": "r²SCAN+U (U = 1.4 eV on Ti)", "starting_structure": "a calculated one from the Alexandria database"}, "values": {"log_moment_slope_with_log_volume": -0.02, "hydrostatic_bulk_modulus_GPa": 103}, "ground_state": {"method": "r²SCAN+U", "program": "dft", "energy_above_hull_meV_per_atom": 87, "magnetic_order": "ferromagnetic", "kind_of_order_is_decided_in_this_method": false}, "notes_on_the_results": {"notes": ["With 2% less and more volume (steps of 0.02 in ln V), and the shape and atoms relaxed, in the same magnetic order, the pressure changes by +2.05 and −2.05 GPa, which is a bulk modulus of 103 GPa. Each 1% of volume changes a by 0.06%, b by 0.37% and c by 0.58%.", "The integral of the spin density's size, which is 0.15 μB per atom, changes by +0.16% when squeezed and by +0.09% when stretched, so d ln m/d ln V is −0.02. The net moment doesn't change.", "Its elastic constants didn't settle whether the structure is mechanically stable, and these results are for it with its symmetry kept.", "The remaining notes are on the crystal's structure and ground state.", "The magnetic order is undecided, since the lowest states are too close to rank with confidence.", "The crystal comes out as a metal with its U, which suits insulators: a U favours moments, and an order of charges or orbitals that would open a gap can be missed."]}, "run_times": {"this_property": ["r²SCAN+U relaxation in a fixed cell, 8 runs (16 atoms, 420 k-points, spin-polarised): from 23 s (2 steps) to 91 s (5 steps) on 16 vCPUs (AMD EPYC), summing to 6.8 min."]}}